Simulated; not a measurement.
{"formula": "C16H28N2NiO10S4", "space_group": "P-1", "property": "effective masses", "method": {"name": "r²SCAN+rVV10 without spin–orbit coupling or phonons, as the bare bands' conductivity masses, averaged over each edge's carriers at 300 K", "program": "The DFT code and BoltzTraP2 26.3.1"}, "notes": ["A carrier's mass is the harmonic mean over directions.", "The distance to the next band is the least at one k-point, among the states within 0.1 eV of the edge.", "A density-of-states mass gives the effective density of states at 300 K, and can lie under the conductivity mass where a band isn't parabolic.", "Values are capped at 50 mₑ. A heavier mass is only rough, and the interpolation's noise can make it far too light.", "Coordinates of k are in the reciprocal axes of the conventional cell."], "caution": "Some of these results are doubtful; see the notes after them.", "structure": {"cell": {"a": 5.994, "b": 8.304, "c": 12.509, "alpha": 104.06, "beta": 95.77, "gamma": 107.36}, "sites": [["N", "2i", 0.2689, 0.3676, 0.817], ["H", "2i", -0.0112, 0.0568, 0.6724], ["H", "2i", -0.0046, 0.438, 0.7461], ["H", "2i", 0.0092, 0.66, 0.6454], ["H", "2i", 0.0929, 0.7198, 0.1792], ["H", "2i", 0.0966, 0.1335, 0.4963], ["H", "2i", 0.1024, 0.3498, 0.5559], ["H", "2i", 0.2211, 0.8665, 0.3867], ["H", "2i", 0.2146, 0.827, 0.7273], ["H", "2i", 0.306, 0.4666, 0.8924], ["H", "2i", 0.2984, 0.2613, 0.8379], ["H", "2i", 0.3468, 0.7429, 0.5815], ["H", "2i", 0.3809, 0.54, 0.2073], ["H", "2i", 0.414, 0.1671, 0.6496], ["H", "2i", 0.4214, 0.5484, 0.7316], ["Ni", "1a", 0, 0, 0], ["C", "2i", 0.0351, 0.8268, 0.3469], ["C", "2i", 0.017, 0.3191, 0.7613], ["C", "2i", 0.1303, 0.235, 0.5754], ["C", "2i", 0.3036, 0.7607, 0.0247], ["C", "2i", 0.3895, 0.286, 0.6342], ["C", "2i", 0.4303, 0.9316, 0.1188], ["C", "2i", 0.4373, 0.6564, 0.4401], ["C", "2i", 0.4414, 0.4281, 0.7451], ["O", "2i", 0.1804, 0.7167, 0.6685], ["O", "2i", 0.2827, 0.5116, 0.4145], ["O", "2i", 0.3898, 0.6416, 0.0143], ["O", "2i", 0.3836, 0.0559, 0.8216], ["O", "2i", 0.4693, 0.7806, 0.5339], ["S", "2i", 0.0438, 0.7456, 0.9448], ["S", "2i", 0.2998, 0.0911, 0.1366]], "relaxed_in": "r²SCAN+rVV10", "starting_structure": "a measured one from the Crystallography Open Database"}, "values": {"electron_mass_mₑ": 1.6, "electron_masses_by_direction_mₑ": {"at 9° from a": 0.66, "at 19° from the normal to the ac plane": 2.6, "normal to the ab plane": "over 50"}, "electron_density_of_states_mass_mₑ": 2.7, "effective_density_of_conduction_states_at_300_K_per_cm3": 1.1e+20, "conduction_bottom_at": "zone-boundary point k = (0.5, −0.5, 0.5)", "distance_to_the_next_conduction_band_eV": 0.84, "hole_mass_mₑ": 23, "hole_masses_by_direction_mₑ": {"at 5° from a": 8.9, "at 18° from the normal to the ac plane": "over 50", "normal to the ab plane": "over 50"}, "hole_density_of_states_mass_mₑ": 12, "effective_density_of_valence_states_at_300_K_per_cm3": 1.1e+21, "valence_top_at": "Γ", "distance_to_the_next_valence_band_eV": 0.02}, "ground_state": {"method": "r²SCAN+rVV10", "program": "dft", "energy_above_hull_meV_per_atom": 133, "magnetic_order": "none"}, "notes_on_the_results": {"notes": ["Electrons, whose edge lies at the zone-boundary point k = (0.5, −0.5, 0.5): 0.66 mₑ at 9° from a, 2.59 at 19° from the normal to the ac plane and 13000 normal to the ab plane, with a harmonic mean of 1.57. Their density-of-states mass, with all bands and valleys, is 2.69 mₑ. At the edge's own wavevector, the next band lies 1.08 eV higher. Among the states within 0.1 eV of the edge, that vertical distance falls to about 0.84 eV.", "Holes, whose edge lies at Γ: 8.87 mₑ at 5° from a, 58 at 18° from the normal to the ac plane and 11000 normal to the ab plane, with a harmonic mean of 23.1. Their density-of-states mass, with all bands and valleys, is 12.1 mₑ. At the edge's own wavevector, the next band lies 0.11 eV lower. Among the states within 0.1 eV of the edge, that vertical distance falls to about 0.02 eV.", "The gap of these bands, 0.97 eV, is well under HSE06's with spin–orbit coupling, 2.29, so their edges may be other states than the real ones, or have other shapes.", "The remaining notes are on the crystal's structure and ground state.", "Its volume ends 6% smaller than in the measured structure from which it began. The calculation leaves out thermal and zero-point expansion.", "In our tests on crystals of molecules, so narrow a gap in r²SCAN+rVV10 was typically 40 to 50% narrower than HSE06's."], "on_the_method": {"known_error": "We have no test on crystals of molecules or on bands as narrow as its holes', whose masses depend strongly on the functional, and whose real carriers often hop as small polarons."}}, "run_times": {"this_property": ["r²SCAN+rVV10 single point with band energies, 6 runs (61 atoms, 48 k-points): from 10 s (bands at 1 k-point) to 80 s (bands at 229 k-points) on 16 vCPUs, summing to 3.4 min.", "BoltzTraP2, band interpolation and Boltzmann transport (61 atoms, 4 bands, 511 irreducible k-points): 5 s on 4 vCPUs (AMD EPYC).", "Together these used 55 vCPU-minutes."]}}